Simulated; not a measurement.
{"formula": "C2H5Li2NO6S", "space_group": "Pna2_1", "property": "lattice thermal conductivity", "of": {"temperature_K": 600}, "method": {"name": "the phonons' Boltzmann equation with three-phonon, four-phonon and isotope scattering, and wave-like tunnelling between branches, on forces from r²SCAN+rVV10", "program": "The DFT code, phono3py 4.13 and FourPhonon 1.3, with our own scripts for the force constants", "known_error": "In our tests near 300 K, some in PBEsol, crystals that were too anharmonic for this method or had imaginary modes came out at 0.3 to 4 times the measured value."}, "notes": ["An element's sites are numbered in the order in which the structure lists them.", "Wavevectors q are in the reciprocal axes of the conventional cell.", "The remaining notes are on the crystal's structure and ground state.", "The gap in r²SCAN+rVV10 is typically 20 to 30% too narrow, by our tests."], "caution": "Some of these results are doubtful; see the notes after them.", "values": {"conductivity_W_per_m_K": null}, "structure": {"cell": {"a": 16.231, "b": 4.934, "c": 7.566}, "sites": [["Li", "4a", 0.1926, 0.2234, 0], ["Li", "4a", 0.2059, 0.2243, 0.4397], ["C", "4a", 0.0519, 0.7053, 0.6987], ["C", "4a", 0.0926, 0.4315, 0.7245], ["O", "4a", 0.0771, 0.7433, 0.2413], ["O", "4a", 0.0976, 0.3379, 0.8779], ["O", "4a", 0.1186, 0.3203, 0.5859], ["O", "4a", 0.1909, 0.4238, 0.2212], ["O", "4a", 0.1935, 0.8407, 0.0544], ["O", "4a", 0.2095, 0.8473, 0.3744], ["N", "4a", 0.0113, 0.7991, 0.8624], ["H", "4a", 0.015, 0.0127, 0.3423], ["H", "4a", 0.0055, 0.6923, 0.5947], ["H", "4a", 0.0354, 0.3291, 0.4013], ["H", "4a", 0.0521, 0.8076, 0.9657], ["H", "4a", 0.0983, 0.8545, 0.6604], ["S", "4a", 0.1669, 0.7144, 0.2241]], "relaxed_in": "r²SCAN+rVV10", "starting_structure": "a measured one from the Crystallography Open Database"}, "ground_state": {"method": "r²SCAN+rVV10", "program": "dft", "energy_above_hull_meV_per_atom": 57, "magnetic_order": "none"}, "notes_on_the_results": {"notes": ["The conductivity isn't settled, since at 600 K the calculated widths of its phonons are on average 50.4% of their frequencies, counting none as over 100%, and we trust this perturbation theory only up to 8%. Without four-phonon scattering, whose calculated rates are unsure once they are so high, the mean width would be 10.1%. The fitted force constants give no imaginary phonon.", "Much of the heat would pass by tunnelling between modes, which this method overestimates in a crystal of weakly bound layers, chains or molecules. The solution itself came to 2.66 W/(m K), as a mean over directions. That and the figures below may be far off, and count as no values. In our tests, crystals that were too anharmonic mostly came out at 0.4 to 0.9 times their measured conductivities, but CuI at 4 times. The force constants were fitted to the forces in 70 randomly displaced supercells, with Born charges found by perturbation theory with r²SCAN.", "By direction, the solution came to 2.91 W/(m K) along a, 2.27 along b and 2.82 along c. The lowest isn't settled, since much of it is tunnelling between modes, which this method overestimates across weakly bound layers or chains.", "The heat capacity is 3.24 MJ/(m³ K). In displacements as large as classical thermal motion's, the cubic forces are 19% of the harmonic ones. The strongest bonds set that figure, which says little of a loosely held atom. Over all the modes, most of which carry little heat, the phonons' widths are on average 50.4% of their frequencies, and would be 10.1% without four-phonon scattering. Four-phonon collisions make 66% of the scattering of those that carry the heat.", "Half of the heat is carried by phonons below 128 cm⁻¹, and nine tenths below 651, in a spectrum that reaches 3392 and whose widest gap runs from 1694 to 3051. Half is carried by free paths of over 0.11 nm, in modes that hold 3.4% of the heat capacity. Half is carried by phonons that are faster than 1.4 km/s, and half by those that live longer than 0.10 ps. These medians follow whichever modes still carry the heat, so more scattering can raise them.", "By frequency, in steps of 200 cm⁻¹ from zero, the shares of the heat are 56, 12, 19, 3, 0 and 7%, with 2% above 1200. By branch, counted from the lowest at each wavevector, the first 6 carry 3, 12, 4, 4, 12 and 2%, and the other 198 together 64%.", "These are the 8 modes with the largest shares of the heat on this mesh of 63 wavevectors, each with its number of equivalent wavevectors, its frequency, speed and lifetime, and their joint share: branch 5 at q = (1/3, 0, 1/3), ×4, 54 cm⁻¹, 3.0 km/s, 0.31 ps, 9.4%; branch 2 at q = (0, 1/7, 0), ×2, 31 cm⁻¹, 3.1 km/s, 0.79 ps, 9.2%; branch 2 at q = (1/3, 0, 0), ×2, 18 cm⁻¹, 2.6 km/s, 0.33 ps, 1.8%; branch 1 at q = (1/3, 0, 0), ×2, 17 cm⁻¹, 2.4 km/s, 0.39 ps, 1.8%; branch 5 at q = (0, 2/7, 1/3), ×4, 72 cm⁻¹, 2.1 km/s, 0.12 ps, 1.0%; branch 4 at q = (0, 1/7, 1/3), ×4, 53 cm⁻¹, 2.8 km/s, 0.05 ps, 1.0%; branch 58 at q = (1/3, 1/7, 0), ×4, 364 cm⁻¹, 2.2 km/s, 0.13 ps, 0.9%; branch 51 at q = (1/3, 1/7, 1/3), ×8, 251 cm⁻¹, 1.9 km/s, 0.08 ps, 0.9%. The modes nearest Γ also stand for the longer waves that the mesh misses, so their shares, and those of the lowest frequencies, depend on the mesh. The four-phonon rates are sampled at random, so the lifetime and share of a mode that is scattered mostly that way can be far off.", "It would be 5% higher without four-phonon scattering, the same with one isotope of each element, and the same by relaxation times, which treat every collision as resisting the flow. Tunnelling between modes gives 99% of it, or 2.6 W/(m K), which is left out of the shares of the heat above. In grains of 100 nm, whose walls scatter every phonon, it is 2.66 W/(m K), or 100% as much. That includes 2.6 W/(m K) of tunnelling, which was calculated again with the walls' scattering added to the modes' widths. Of the heat in those grains, tunnelling aside, half is carried below 129 cm⁻¹ and nine tenths below 652, and the lowest three branches carry 19%. Tunnelling isn't calculated again for the mean values without four-phonon scattering and with one isotope of each element, but is held at 2.6 W/(m K).", "By the fitted force constants, the lowest optical mode at Γ is 38 cm⁻¹, with 64% of its kinetic energy on O (27% on O1 and 11% on O3) and 17% on S; and the lowest mode of the waves that double the cell, at q = (1/2, 0, 0), is 25 cm⁻¹, moving the atoms mostly along c, with 55% of its kinetic energy on O (13% on O1 and 11% on O3), 17% on S and 12% on C. Under 40 cm⁻¹ the fit can be off by tens of cm⁻¹, and can hide a weak instability. A mode can be low because its atoms are heavy, so these shares needn't show which atom is held most loosely.", "At 600 K its phonons are strongly damped. Heat then also shifts their frequencies, which is left out, and can change the value by a third or more. The widths and the four-phonon share may be too high, and the conductivity too low, since the crystal has stiff bonds, with phonons up to 3392 cm⁻¹, and where such bonds swing, as in a molecular ion, this method can overstate four-phonon scattering. Hydrogen's zero-point motion is large, and its effect on the force constants is left out. In our test, r²SCAN gave LiH 1.5 times its measured conductivity, and NaH 3 times a pressed pellet's.", "In its harmonic spectrum, by frozen waves, a mode at Γ or on the zone's boundary is too soft, beside the calculation's noise, to be sure of its frequency or that it's real."]}, "run_times": {"this_property": ["Drawing of randomly displaced supercells: 20 s on 4 vCPUs (AMD EPYC).", "r²SCAN+rVV10 single point, 74 runs: from 7 s (204 atoms, 2 k-points) to 2.0 min (340 atoms, 4 k-points) on 16 vCPUs, summing to 31 min.", "r²SCAN DFPT permittivity and Born charges with their ground state (68 atoms, 16 k-points, further k-points of its own for the field's response): 28 s on 16 vCPUs (Intel Xeon).", "phono3py and FourPhonon, phonon Boltzmann transport with three-phonon scattering and randomly sampled four-phonon processes, after a fit of force constants to given forces (68 atoms, 63 three-phonon q-points): 41 min on 32 vCPUs (Intel Xeon).", "Together these used 30 vCPU-hours."]}}